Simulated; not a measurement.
{"formula": "CaB3O3(OH)5·4H2O", "space_group": "P2_1/c", "property": "the elastic constants, and the bulk, shear and Young's moduli, in a hybrid", "method": {"name": "small strains in a hybrid, starting from the crystal as relaxed in B3LYP", "program": "dft", "run_in": "B3LYP", "in_general": "The crystal is strained slightly along each independent direction, in the hybrid that relaxed it and its own magnetic order. Each cell's atoms are relaxed on a coarse k-mesh, and r²SCAN's change of stress on a fine one corrects for that, except in a magnetic or correlated insulator, or where a strain nearly closes r²SCAN's gap. The moduli are Hill's means at 0 K. The DFT code relaxes the crystal and each strained cell's atoms, and gives the stresses. Our own scripts combine them and fit the constants."}, "values": {"bulk_modulus_in_GPa": null, "shear_modulus_in_GPa": null, "Young's_modulus_in_GPa": null}, "structure": {"cell": {"a": 8.502, "b": 12.339, "c": 10.734, "beta": 113.81}, "sites": [["Ca", "4e", 0.1577, 0.1307, 0.0369], ["H", "4e", 0.01, 0.7016, 0.7744], ["H", "4e", 0.1795, 0.7428, 0.0113], ["H", "4e", 0.2145, -0.0324, 0.446], ["H", "4e", 0.1808, 0.1228, 0.5979], ["H", "4e", 0.2996, 0.0863, 0.3245], ["H", "4e", 0.3252, 0.5977, 0.6328], ["H", "4e", 0.3309, 0.6108, 0.8271], ["H", "4e", 0.3601, 0.1655, 0.6095], ["H", "4e", 0.3935, 0.1028, 0.8988], ["H", "4e", 0.3483, 0.7327, 0.8037], ["H", "4e", 0.3539, 0.2085, 0.3378], ["H", "4e", 0.4197, 0.617, 0.1669], ["H", "4e", 0.4842, 0.6482, 0.4657], ["B", "4e", 0.0133, 0.5353, 0.7559], ["B", "4e", 0.1715, 0.6035, 0.4258], ["B", "4e", 0.2198, 0.5694, 0.2134], ["O", "4e", -0.0196, 0.6473, 0.7039], ["O", "4e", 0.0236, 0.5328, 0.3633], ["O", "4e", 0.0983, 0.0088, 0.6722], ["O", "4e", 0.0998, 0.707, 0.4487], ["O", "4e", 0.1955, 0.5211, 0.8517], ["O", "4e", 0.2374, 0.1814, 0.5713], ["O", "4e", 0.2654, 0.6227, 0.3349], ["O", "4e", 0.2998, 0.5934, 0.1268], ["O", "4e", 0.2907, 0.5521, 0.5524], ["O", "4e", 0.3519, 0.1428, 0.2873], ["O", "4e", 0.4012, 0.1593, 0.9627], ["O", "4e", 0.4012, 0.6633, 0.8021]], "relaxed_in": "B3LYP", "starting_structure": "one from the Crystallography Open Database (Clark, Acta Crystallographica, 1959, doi:10.1107/S0365110X59000457), to which we added H by geometry"}, "notes_on_the_results": {"notes": ["There are no elastic constants in B3LYP. The strained cells are first relaxed in r²SCAN, from B3LYP's structure. There a strain of about 1% moves atoms by up to 0.93 Å, too far for the stresses to be taken as linear in it. So in that functional, and at that lattice, the crystal is very soft along that motion, or unstable. Atoms of the site H13 move furthest, one of them roughly along [012], under the strain ε₂ = +1%, ε₄ = −1.5% (x along a and y in the plane of a and b)."]}, "run_times": {"this_calculation": ["r²SCAN relaxation in a fixed cell for the elastic constants, 9 runs (116 atoms, 20 k-points): from 1.9 min (8 steps) to 9.4 min (9 steps) on 16 vCPUs (Intel Xeon), summing to 30 min."]}}